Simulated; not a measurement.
{"material": "amorphous SiO₂/largely crystalline HfO₂ with an oxide layer of Hg, at 10.9×10¹⁴ cations/cm²", "family": "thinner and thicker dipole layers between amorphous silica and largely crystalline hafnia", "design": {"dopant": "Hg", "codopant": null, "share": 50, "cations": 12}, "added_cations_1e14_per_cm2": {"Hg": 10.88}, "method": "Learned potentials made this structure. NEP89 quenched the two films, and PET-MAD relaxed them, and then, with every mass set to 25 u, melted the middle of the stack at 5000 K, held it at 3200 K for 4.5 ps, cooled it to 1400 K in 9 ps and then to 100 K, and relaxed it. r²SCAN at 500 eV (PAW, Γ point, dipole correction) then relaxed it for up to 12 steps, towards 0.12 eV/Å. Atoms tagged 0 stayed where the potentials put them, and those tagged 2 moved as one body. The undoped stacks' and crystalline oxides' values were calculated beforehand in the DFT code, with the same PAW files. A threshold shift is the vacuum step of a blank, which is the same stack with a layer of HfO₂, less this stack's. The blank's layer has as many cations as this one. What HSE06 adds to the blank is taken from a blank with eight. No cell was tested for whether bonds still join the silica to the hafnia.", "check_against_measurements": "At this dose the method failed its check. With La, Al and Y, mean shifts from the blank were 0.37 V off, where predicting no shift gives 0.29, though the three came out in the measured order. From the stack with no layer, which wasn't the check's zero, they were 0.20 V off. The measured values were interpolated or scaled from other doses, and the other elements and quantities are unchecked at this one. No measured shift was compared for Hg.", "limits": "There is no silicon channel, gate metal or fixed charge, and the layer was put at the interface by hand. The potentials have no explicit long-range electrostatics. PET-MAD's energies favour large dipoles more than r²SCAN's do, so it probably exaggerates differences between layers. The slab's free faces can set its gap. The melt's height is fixed by an assumed volume for each oxide, which the added thickness mostly repeats.", "note": "This is one small glass. Its step scatters from glass to glass by 0.6 to 1.2 V, depending on the layer, so only the mean of many is a prediction. A state's shares are as the DFT code divides it among the atoms, and another division would give other shares.", "zero_of_the_shifts": "The blank only adds HfO₂ to HfO₂, which should shift nothing, yet its vacuum step lies 0.41 ± 0.05 V from that of the stack with no layer, for an unknown cause. So the zero of these shifts is unsure by about that much, and those from the blank were mostly more negative than the measured ones.", "left_out_of_the_mean_because": "the gap was under 0.2 eV", "r2SCAN": {"vacuum_step_hafnia_less_silica_eV": -0.661, "slab_gap_eV": 0.039, "highest_filled_state_shares": {"O": 0.95, "Si": 0.0, "Hf": 0.04, "Hg": 0.0}, "lowest_empty_state_shares": {"O": 0.81, "Si": 0.0, "Hf": 0.02, "Hg": 0.17}, "threshold_shift_V": -1.095, "largest_force_left_eV_per_angstrom": 0.115, "dopants": {"Hg": {"effective_coordination_number": 2.88, "oxygen_bond_angstrom": 2.178, "share_of_its_oxygens_on_Si": 0.42, "share_of_its_oxygens_on_Hf": 0.58}}, "Si_O_Si_bridges": 42, "oxygens_on_one_Si": 12, "O_O_bonds": 0}, "structure_from_the_learned_potentials": {"cell_angstrom": [10.5, 10.5, 30.0], "elements": "O O O O O O O O O Si O O Si Si O Si Si Si O O O O O O O Si O O O O O Si O O O O O O O O O O Si Si Si O Si O O O Si O O O Si Si O O Si Si Si O Si O Si Si O O Si O Si Si O Hf O O Hf Hf Hf O O Hf Hf O O O O Hf O O O O Hf Hf Hf Hf Hf O O O O Hf Hf O O O Hf O Hf O O O Hf Hf O O Hf O O Hf O Hf O O O Hf Hf O O O O O O Hf O O O O O O O O O O Hg Hg Hg O Hg O Hg Hg Hg Hg Hg O O O O O Hg Hg O O Hg O O O", "tags": "011011101101010001010010001001110010000111001101111111010001000001001111211122121221111211221111112221122222122211212222221212211111221222121111111111111111111111111111", "positions_angstrom": [[2.528, 2.356, 7.72], [2.888, 7.814, 10.957], [9.18, 0.204, 10.532], [9.384, 2.866, 5.447], [5.879, 8.476, 16.06], [0.461, 6.376, 11.621], [8.736, 7.675, 14.315], [5.701, 1.542, 8.105], [4.826, 2.0, 10.468], [2.41, 8.529, 9.551], [9.777, 0.232, 5.717], [9.456, 8.072, 10.234], [1.121, 2.605, 8.494], [1.277, 2.027, 11.762], [4.651, 5.591, 5.177], [5.046, 5.304, 8.332], [5.757, 1.38, 6.492], [9.949, 9.523, 9.71], [10.267, 6.33, 7.533], [8.516, 2.111, 12.367], [6.161, 8.542, 7.835], [0.676, 4.146, 8.337], [4.431, 9.471, 12.301], [8.3, 8.687, 6.165], [2.06, 7.514, 8.318], [2.782, 2.344, 6.101], [1.926, 8.599, 13.173], [6.246, 7.569, 5.392], [6.214, 5.723, 7.3], [0.672, 0.685, 12.397], [1.115, 9.512, 9.762], [9.569, 6.58, 10.874], [2.756, 3.814, 5.413], [6.211, 10.37, 6.018], [7.408, 2.153, 9.985], [10.495, 1.789, 7.652], [9.468, 9.701, 8.171], [2.093, 6.323, 6.008], [4.251, 1.66, 5.879], [3.834, 9.155, 9.027], [1.139, 2.257, 10.11], [6.05, 8.589, 10.393], [6.706, 8.83, 6.338], [8.045, 3.649, 6.034], [3.356, 8.229, 12.502], [5.31, 2.648, 12.947], [3.29, 5.213, 5.996], [6.746, 8.398, 12.893], [0.283, 2.225, 15.001], [4.797, 6.654, 9.188], [4.198, 2.768, 11.735], [5.675, 4.044, 9.125], [6.786, 0.222, 11.71], [3.857, 4.314, 11.418], [1.117, 7.121, 7.047], [8.0, 1.164, 11.15], [1.428, 1.684, 5.452], [7.371, 4.934, 5.205], [9.78, 4.975, 8.299], [0.455, 3.683, 14.239], [6.162, 5.963, 5.694], [6.855, 2.518, 6.057], [9.676, 9.382, 6.601], [8.59, 4.231, 7.474], [10.389, 1.69, 6.021], [5.196, 8.238, 9.081], [3.717, 4.89, 7.526], [0.492, 8.458, 6.355], [5.987, 9.333, 11.814], [9.269, 5.416, 9.759], [5.925, 2.466, 9.397], [7.676, 7.092, 13.256], [3.509, 9.068, 24.823], [6.461, 7.711, 18.058], [0.659, 3.863, 17.41], [6.383, 7.946, 20.173], [1.76, 2.667, 24.392], [1.761, 7.916, 24.39], [2.274, 5.138, 16.817], [7.012, 6.627, 24.759], [0.614, 6.488, 16.343], [3.509, 5.252, 23.292], [5.26, 7.915, 24.391], [1.913, 5.589, 18.889], [3.24, 3.401, 17.613], [9.037, 4.421, 19.493], [7.087, 5.524, 21.227], [0.014, 0.002, 23.292], [10.5, 0.038, 21.133], [5.6, 3.89, 20.006], [0.008, 3.818, 24.816], [5.259, 9.382, 23.003], [2.097, 6.845, 20.565], [5.236, 6.182, 20.581], [8.651, 9.973, 20.286], [0.527, 4.176, 19.378], [5.072, 9.598, 20.375], [0.214, 5.637, 20.994], [0.011, 6.628, 24.759], [3.512, 1.378, 24.765], [1.761, 4.131, 23.001], [5.029, 6.82, 15.266], [4.799, 2.764, 18.62], [8.763, 9.386, 22.999], [1.763, 1.405, 22.811], [8.764, 6.657, 22.805], [8.76, 2.665, 24.385], [0.011, 9.07, 24.816], [8.786, 6.365, 20.501], [7.008, 3.816, 24.812], [5.257, 1.403, 22.805], [7.012, 1.376, 24.756], [2.84, 8.982, 17.667], [1.717, 0.797, 20.539], [5.26, 6.654, 22.807], [3.426, 10.491, 21.21], [5.259, 2.666, 24.386], [8.76, 4.135, 22.997], [8.766, 1.406, 22.803], [0.01, 5.251, 23.29], [1.763, 6.653, 22.807], [7.011, 10.5, 23.29], [9.457, 8.187, 20.425], [3.51, 3.819, 24.818], [3.295, 7.275, 16.471], [7.01, 5.252, 23.29], [3.51, 0.001, 23.296], [4.695, 9.079, 18.413], [3.875, 7.85, 20.774], [7.786, 9.497, 18.382], [1.468, 2.687, 20.179], [3.432, 5.382, 21.155], [1.763, 9.38, 22.999], [8.762, 7.918, 24.387], [6.899, 10.33, 21.168], [3.51, 6.626, 24.762], [0.011, 1.377, 24.762], [5.258, 4.133, 22.996], [2.068, 0.287, 18.65], [7.011, 9.068, 24.816], [6.786, 6.195, 16.449], [9.588, 4.545, 14.332], [8.711, 1.407, 19.532], [6.321, 2.705, 17.259], [1.498, 1.782, 17.094], [7.466, 9.632, 15.212], [7.767, 4.023, 13.048], [6.658, 5.918, 13.795], [7.382, 4.568, 17.956], [1.763, 4.404, 14.89], [1.167, 7.44, 14.655], [7.401, 2.711, 20.557], [9.068, 1.013, 14.553], [4.679, 3.72, 14.488], [7.181, 0.857, 17.72], [2.229, 10.235, 16.102], [5.034, 0.997, 19.352], [8.164, 6.701, 18.585], [4.075, 7.142, 13.469], [4.23, 5.05, 15.863], [2.113, 5.272, 11.442], [1.671, 0.218, 14.182], [0.74, 3.344, 12.607], [5.2, 6.237, 18.601], [8.987, 6.193, 16.101], [2.869, 1.942, 12.133], [8.328, 6.428, 11.916], [1.812, 8.191, 19.103]]}, "structure_after_r2SCAN": {"cell_angstrom": [10.5, 10.5, 30.0], "elements": "O O O O O O O O O Si O O Si Si O Si Si Si O O O O O O O Si O O O O O Si O O O O O O O O O O Si Si Si O Si O O O Si O O O Si Si O O Si Si Si O Si O Si Si O O Si O Si Si O Hf O O Hf Hf Hf O O Hf Hf O O O O Hf O O O O Hf Hf Hf Hf Hf O O O O Hf Hf O O O Hf O Hf O O O Hf Hf O O Hf O O Hf O Hf O O O Hf Hf O O O O O O Hf O O O O O O O O O O Hg Hg Hg O Hg O Hg Hg Hg Hg Hg O O O O O Hg Hg O O Hg O O O", "tags": "011011101101010001010010001001110010000111001101111111010001000001001111211122121221111211221111112221122222122211212222221212211111221222121111111111111111111111111111", "positions_angstrom": [[2.528, 2.356, 7.72], [2.839, 7.825, 10.854], [9.14, 0.19, 10.524], [9.384, 2.866, 5.447], [5.716, 8.55, 15.858], [0.413, 6.312, 11.715], [8.584, 7.681, 14.222], [5.701, 1.542, 8.105], [4.746, 1.984, 10.447], [2.4, 8.591, 9.477], [9.777, 0.232, 5.717], [9.601, 8.072, 10.214], [1.121, 2.605, 8.494], [1.181, 2.043, 11.72], [4.651, 5.591, 5.177], [5.046, 5.304, 8.332], [5.757, 1.38, 6.492], [9.976, 9.553, 9.696], [10.267, 6.33, 7.533], [8.435, 2.12, 12.345], [6.161, 8.542, 7.835], [0.676, 4.146, 8.337], [4.327, 9.516, 12.233], [8.3, 8.687, 6.165], [2.06, 7.514, 8.318], [2.782, 2.344, 6.101], [1.8, 8.667, 12.993], [6.246, 7.569, 5.392], [6.214, 5.723, 7.3], [0.548, 0.714, 12.354], [1.143, 9.618, 9.692], [9.59, 6.589, 10.866], [2.756, 3.814, 5.413], [6.211, 10.37, 6.018], [7.34, 2.124, 10.005], [10.495, 1.789, 7.652], [9.468, 9.701, 8.171], [2.093, 6.323, 6.008], [4.251, 1.66, 5.879], [3.834, 9.189, 8.963], [1.098, 2.245, 10.085], [6.008, 8.62, 10.372], [6.706, 8.83, 6.338], [8.045, 3.649, 6.034], [3.239, 8.279, 12.382], [5.197, 2.513, 12.96], [3.29, 5.213, 5.996], [6.529, 8.32, 12.894], [0.228, 2.278, 14.943], [4.79, 6.66, 9.18], [4.123, 2.727, 11.734], [5.652, 4.044, 9.143], [6.77, 0.177, 11.765], [3.846, 4.296, 11.468], [1.117, 7.121, 7.047], [7.949, 1.129, 11.145], [1.428, 1.684, 5.452], [7.371, 4.934, 5.205], [9.78, 4.975, 8.299], [0.353, 3.726, 14.139], [6.162, 5.963, 5.694], [6.855, 2.518, 6.057], [9.676, 9.382, 6.601], [8.59, 4.231, 7.474], [10.389, 1.69, 6.021], [5.175, 8.244, 9.056], [3.717, 4.89, 7.526], [0.492, 8.458, 6.355], [5.892, 9.331, 11.798], [9.296, 5.416, 9.764], [5.871, 2.458, 9.402], [7.558, 7.06, 13.147], [3.334, 9.209, 24.547], [6.278, 7.892, 17.836], [0.453, 4.025, 17.188], [6.238, 8.077, 19.946], [1.585, 2.809, 24.116], [1.586, 8.058, 24.114], [2.158, 5.207, 16.643], [6.837, 6.768, 24.483], [0.55, 6.599, 16.179], [3.334, 5.394, 23.016], [5.085, 8.057, 24.115], [1.754, 5.68, 18.684], [3.066, 3.422, 17.393], [8.79, 4.509, 19.28], [6.895, 5.624, 20.955], [-0.161, 0.144, 23.016], [10.327, 0.139, 20.854], [5.423, 3.948, 19.77], [-0.167, 3.959, 24.54], [5.084, 9.524, 22.727], [1.925, 6.964, 20.322], [5.058, 6.302, 20.339], [8.499, 10.092, 20.031], [0.327, 4.304, 19.131], [4.92, 9.735, 20.148], [0.022, 5.747, 20.75], [-0.164, 6.77, 24.483], [3.336, 1.519, 24.489], [1.586, 4.273, 22.725], [4.816, 6.877, 15.109], [4.693, 2.86, 18.337], [8.588, 9.528, 22.723], [1.587, 1.546, 22.535], [8.588, 6.799, 22.529], [8.585, 2.807, 24.109], [-0.164, 9.211, 24.541], [8.617, 6.46, 20.332], [6.832, 3.957, 24.536], [5.082, 1.545, 22.529], [6.836, 1.518, 24.48], [2.712, 9.048, 17.441], [1.54, 0.928, 20.297], [5.085, 6.796, 22.531], [3.282, 10.667, 20.917], [5.084, 2.808, 24.11], [8.585, 4.276, 22.722], [8.591, 1.548, 22.527], [-0.165, 5.393, 23.014], [1.588, 6.795, 22.531], [6.836, 10.641, 23.014], [9.254, 8.269, 20.055], [3.335, 3.96, 24.542], [3.188, 7.306, 16.304], [6.834, 5.393, 23.014], [3.335, 0.142, 23.02], [4.556, 9.154, 18.192], [3.705, 7.98, 20.496], [7.644, 9.58, 18.109], [1.22, 2.794, 19.916], [3.264, 5.509, 20.89], [1.588, 9.522, 22.723], [8.587, 8.06, 24.111], [6.748, 10.488, 20.893], [3.335, 6.768, 24.486], [-0.164, 1.518, 24.486], [5.083, 4.274, 22.72], [1.888, 0.414, 18.381], [6.836, 9.209, 24.54], [6.686, 6.396, 16.224], [9.438, 4.5, 14.232], [8.542, 1.481, 19.177], [6.314, 2.956, 17.068], [1.244, 1.834, 16.929], [7.389, 9.667, 15.037], [7.567, 3.986, 12.89], [6.592, 5.806, 13.605], [7.209, 4.849, 17.717], [1.658, 4.491, 14.722], [1.054, 7.525, 14.476], [7.226, 2.783, 20.34], [9.028, 1.047, 14.417], [4.599, 3.676, 14.45], [7.08, 0.973, 17.399], [2.359, 10.168, 15.834], [4.972, 1.065, 18.99], [8.025, 6.776, 18.35], [3.908, 7.141, 13.319], [4.149, 5.091, 15.737], [2.107, 5.272, 11.498], [1.641, 0.274, 14.063], [0.615, 3.358, 12.525], [5.11, 6.324, 18.353], [8.971, 6.099, 15.851], [2.764, 1.946, 12.113], [8.267, 6.525, 11.798], [1.61, 8.306, 18.872]]}, "run_times": ["melt and quench of 2 cells with the learned potential PET-MAD, 64 runs (168 atoms): 2,185 to 7,542 s each on 4 vCPUs (AMD EPYC, Intel Xeon).", "r²SCAN relaxation, 117 runs (168 atoms): 182 to 1,627 s each on 16 vCPUs (AMD EPYC, Intel Xeon).", "HSE06 single point, 3 runs (168 atoms): 560 to 1,955 s each on 16 vCPUs (AMD EPYC, Intel Xeon)."]}